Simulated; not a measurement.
{"material": "PtZn on c-BN(001)", "family": "contacts to nitride semiconductors", "design": {"semiconductor": "c-BN", "face": "(001)", "contact": "PtZn"}, "name": "PtZn on c-BN(001)", "semiconductor": "c-BN", "semiconductor_face": "(001)", "contact": "PtZn", "contact_structure": "relaxed from COD 1522602", "contact_space_group": "P4/mmm", "spin": "none, so any magnetic order is left out", "terminating_element": null, "segregated_element": null, "method": "Periodic cells of alternating semiconductor and contact, each with two interfaces and its own orientation of the contact, which takes the strain. The learned potential PET-MAD chose each cell's endings and arrangement. Our DFT code then relaxed all but the semiconductor's middle in r²SCAN (PAW, 480 eV). A barrier joins r²SCAN's Fermi level to the bulk's HSE06 band edges through the electrostatic potential in that middle, with spin–orbit coupling in the valence edge. It and the interface energy are means of the cell's two interfaces. The interface energy is against the bulk semiconductor and the strained contact, whose strain energy is the learned potential's, at the chemical potentials given, which are in the middle of any range that is left free, and against the pure element for any added atoms. That with no reservoir has each cell at the potentials that favour it least, of those that the two crystals allow. A relaxation has settled once its forces are under 0.12 eV/Å and the next step promises under 0.03 eV, or once they are under 0.35 eV/Å and two steps have gained under 0.03 eV.", "check_against_measurements": {"summary": "This method failed its comparison with measurements on such contacts. Against published electron barriers of 13 contacts on GaN and AlN, it was 1.16 eV off (root mean square), though studies of n-type and p-type layers differ by more than that among themselves. Within one study, the difference between two contacts was 1.00 eV off, which is worse than the 0.42 eV of predicting none. AlGaN₂, BN, most compounds and interface energies are unchecked. That comparison came before the search was made to favour stoichiometric faces, and a rerun of most of its cases was still worse than predicting none. The calculated gaps of GaN and AlN are 3.15 and 5.61 eV, against a measured 3.43 (Liu et al., MRS Proceedings) and 6.02 (Physical Review B 82, 075208, 2010). So these values are this method's, and aren't known to be a real contact's.", "properties": {}}, "notes": ["every interface is clean and at 0 K; the search lets the outer 3 to 4 Å of each crystal mix, which for a reactive metal can take up most or all of the contact, as that may be only 11 Å thick", "the search is short and can miss the lowest arrangement, and the barriers have no image lowering or band bending", "the k-mesh is shifted to leave out the zone's centre, so states at a band's very edge aren't sampled; a negative barrier means that the Fermi level lies in the band, and its size is rough", "VASP supplied the band edges' small steps from the k-mesh to the true extrema, and the spin–orbit shift", "in choosing the cells, any more or less N than a stoichiometric face has was priced at whichever end of the semiconductor's range of chemical potentials favours it least"], "electron_barrier_eV": 3.01, "hole_barrier_eV": 2.77, "hse06_band_gap_eV": 5.78, "interface_energy_J_per_m2": 4.86, "interface_energy_with_no_reservoir_J_per_m2": 5.37, "values_are": "means over the cells", "cells_without_a_result": 0, "barrier_standard_error_eV": 0.57, "barrier_standard_error_is": "from the difference between a cell's two interfaces", "chemical_potentials_against_the_elements_eV": {"B": -1.32, "N": -1.32, "Pt": -0.63, "Zn": -0.63}, "cells": [{"contact_face": "(100)", "contact_strains_percent": [3.6, -4.7], "area_angstrom2": 39.2, "formula": "B51N51Pt17Zn20", "electron_barrier_eV": 3.37, "hole_barrier_eV": 2.41, "interface_energy_J_per_m2": 4.78, "rough_electron_barriers_at_the_semiconductors_upper_and_lower_faces_from_the_field_in_its_middle_eV": [2.23, 4.51], "k_mesh": [6, 4, 1], "largest_force_eV_per_angstrom": 0.262, "relaxation_settled": true, "thickest_mixed_layer_angstrom": 0.0, "contact_atoms": 37, "contact_atoms_over_3.6_angstrom_from_the_semiconductors": 24, "structure_from_the_learned_potential": {"lattice_angstrom": [[2.555, 5.11, 0.0], [-5.11, 5.11, 0.0], [-1.28, 4.038, 29.698]], "species": ["Zn", "Zn", "Zn", "Zn", "Pt", "Pt", "Pt", "Pt", "Zn", "Zn", "Zn", "B", "B", "B", "N", "N", "N", "N", "N", "N", "B", "B", "B", "B", "B", "B", "N", "N", "N", "N", "N", "N", "B", "B", "B", "B", "B", "B", "N", "N", "N", "N", "N", "N", "B", "B", "B", "B", "B", "B", "N", "N", "N", "N", "N", "N", "B", "B", "B", "B", "B", "B", "N", "N", "N", "N", "N", "N", "B", "B", "B", "B", "B", "B", "N", "N", "N", "N", "N", "N", "B", "B", "B", "B", "B", "B", "N", "N", "N", "N", "N", "N", "B", "B", "B", "B", "B", "B", "N", "N", "N", "N", "N", "N", "B", "B", "B", "B", "B", "B", "N", "N", "N", "Pt", "Zn", "Zn", "Zn", "Zn", "Zn", "Pt", "Pt", "Pt", "Pt", "Zn", "Zn", "Zn", "Zn", "Pt", "Pt", "Pt", "Pt", "Zn", "Zn", "Zn", "Zn", "Pt", "Pt", "Pt", "Pt"], "cartesian_positions_angstrom": [[-2.798, 6.616, -10.916], [-0.956, 2.781, -10.777], [-1.508, 9.138, -10.785], [0.28, 5.39, -10.766], [1.219, 3.313, -9.64], [-2.048, 4.941, -9.159], [-0.351, 7.425, -9.146], [-0.046, 0.538, -9.152], [0.154, 5.152, -7.867], [-2.495, 7.572, -7.814], [-0.117, 2.557, -7.718], [-2.453, 5.074, -7.15], [-0.067, 7.653, -7.12], [-0.028, 0.036, -7.103], [-2.564, 3.825, -6.365], [-2.552, 9.001, -6.361], [-2.553, 6.255, -6.316], [-0.007, 3.864, -6.292], [0.018, 6.489, -6.281], [-0.007, 1.198, -6.256], [1.248, 3.832, -5.48], [-1.269, 6.376, -5.426], [-3.831, 6.362, -5.423], [-1.208, 3.838, -5.422], [-1.315, 8.949, -5.418], [-1.275, 1.286, -5.398], [-3.819, 7.657, -4.534], [-1.3, 7.669, -4.525], [-1.274, 5.113, -4.512], [-3.832, 5.094, -4.499], [1.262, 5.109, -4.515], [-1.266, 2.559, -4.502], [-0.014, -0.002, -3.612], [0.008, 2.554, -3.609], [0.003, 5.112, -3.611], [-2.552, 2.557, -3.613], [-2.552, 5.111, -3.61], [-2.561, 7.665, -3.609], [0.0, 1.278, -2.71], [0.0, 3.832, -2.71], [0.0, 6.387, -2.71], [-2.555, 3.832, -2.71], [-2.555, 6.387, -2.71], [-2.555, 8.942, -2.71], [-1.278, 8.942, -1.807], [-3.832, 6.387, -1.807], [1.278, 3.832, -1.807], [-1.278, 1.278, -1.807], [-1.278, 3.832, -1.807], [-1.278, 6.387, -1.807], [-3.832, 5.11, -0.903], [-3.832, 7.665, -0.903], [1.278, 5.11, -0.903], [-1.278, 2.555, -0.903], [-1.278, 5.11, -0.903], [-1.278, 7.665, -0.903], [-2.555, 2.555, 0.0], [-2.555, 5.11, 0.0], [-2.555, 7.665, 0.0], [0.0, 0.0, 0.0], [0.0, 2.555, 0.0], [0.0, 5.11, 0.0], [-2.555, 3.832, 0.903], [-2.555, 6.387, 0.903], [-2.555, 8.942, 0.903], [0.0, 1.278, 0.903], [0.0, 3.832, 0.903], [0.0, 6.387, 0.903], [-1.278, 1.278, 1.807], [-1.278, 3.832, 1.807], [-1.278, 6.387, 1.807], [-3.832, 3.832, 1.807], [-3.832, 6.387, 1.807], [1.278, 3.832, 1.807], [-1.278, 2.555, 2.71], [-1.278, 5.11, 2.71], [-1.278, 7.665, 2.71], [-3.832, 5.11, 2.71], [-3.832, 7.665, 2.71], [1.278, 5.11, 2.71], [0.0, 0.005, 3.596], [-0.002, 2.557, 3.593], [0.001, 5.118, 3.596], [-2.553, 2.565, 3.597], [-2.554, 5.12, 3.597], [-2.552, 7.657, 3.598], [0.001, 1.284, 4.508], [-0.002, 6.401, 4.508], [-0.006, 3.833, 4.508], [-2.548, 6.383, 4.518], [-2.551, 8.939, 4.503], [-2.559, 3.846, 4.512], [1.29, 3.806, 5.37], [-1.286, 3.843, 5.389], [1.266, 6.408, 5.392], [-3.827, 6.37, 5.399], [-1.263, 6.384, 5.412], [-3.843, 3.858, 5.403], [-3.827, 7.642, 6.288], [1.276, 5.154, 6.301], [-3.836, 5.114, 6.33], [-1.25, 5.122, 6.352], [-1.304, 2.548, 6.348], [-1.276, 7.66, 6.339], [0.033, 4.835, 7.054], [-2.581, 2.856, 7.118], [2.544, 5.125, 7.15], [0.017, 2.606, 7.175], [-2.568, 7.537, 7.237], [-2.544, 5.102, 7.357], [0.161, 3.849, 8.084], [-2.569, 6.376, 8.147], [-2.59, 3.8, 8.156], [-2.911, 9.057, 8.821], [0.56, 1.278, 8.9], [-1.073, 3.408, 9.592], [-1.995, 6.771, 10.039], [-3.391, 4.249, 10.16], [0.874, 5.558, 10.325], [-4.468, 6.26, 11.43], [-3.114, 8.692, 11.567], [-1.257, 4.932, 11.632], [0.084, 7.494, 11.628], [-0.221, 3.012, 12.997], [-3.534, 4.333, 13.022], [-2.206, 6.834, 13.063], [1.053, 5.538, 13.062], [-4.446, 6.22, 14.513], [-3.156, 8.742, 14.522], [-1.211, 4.915, 14.509], [0.06, 7.492, 14.474], [-3.465, 4.306, 15.925], [-2.162, 6.825, 15.955], [-0.279, 3.017, 15.987], [0.998, 5.562, 15.962], [-4.393, 6.204, 17.436], [-3.12, 8.738, 17.432], [-1.242, 4.921, 17.466], [0.026, 7.516, 17.33]]}, "structure_relaxed_in_r2scan": {"lattice_angstrom": [[2.555, 5.11, 0.0], [-5.11, 5.11, 0.0], [-1.219, 4.07, 29.707]], "species": ["Zn", "Zn", "Zn", "Zn", "Pt", "Pt", "Pt", "Pt", "Zn", "Zn", "Zn", "B", "B", "B", "N", "N", "N", "N", "N", "N", "B", "B", "B", "B", "B", "B", "N", "N", "N", "N", "N", "N", "B", "B", "B", "B", "B", "B", "N", "N", "N", "N", "N", "N", "B", "B", "B", "B", "B", "B", "N", "N", "N", "N", "N", "N", "B", "B", "B", "B", "B", "B", "N", "N", "N", "N", "N", "N", "B", "B", "B", "B", "B", "B", "N", "N", "N", "N", "N", "N", "B", "B", "B", "B", "B", "B", "N", "N", "N", "N", "N", "N", "B", "B", "B", "B", "B", "B", "N", "N", "N", "N", "N", "N", "B", "B", "B", "B", "B", "B", "N", "N", "N", "Pt", "Zn", "Zn", "Zn", "Zn", "Zn", "Pt", "Pt", "Pt", "Pt", "Zn", "Zn", "Zn", "Zn", "Pt", "Pt", "Pt", "Pt", "Zn", "Zn", "Zn", "Zn", "Pt", "Pt", "Pt", "Pt"], "cartesian_positions_angstrom": [[-2.834, 6.632, -10.903], [-0.969, 2.798, -10.797], [-1.53, 9.124, -10.754], [0.245, 5.392, -10.75], [1.194, 3.336, -9.646], [-2.067, 4.968, -9.159], [-0.307, 7.426, -9.132], [-0.054, 0.558, -9.152], [0.134, 5.16, -7.85], [-2.498, 7.579, -7.829], [-0.134, 2.57, -7.716], [-2.457, 5.078, -7.151], [-0.063, 7.667, -7.112], [-0.026, 0.043, -7.109], [-2.563, 3.83, -6.352], [-2.545, 9.006, -6.367], [-2.553, 6.268, -6.326], [-0.015, 3.868, -6.297], [0.015, 6.502, -6.282], [-0.005, 1.2, -6.262], [1.249, 3.842, -5.481], [-1.277, 6.381, -5.43], [-3.823, 6.362, -5.423], [-1.22, 3.846, -5.422], [-1.314, 8.953, -5.418], [-1.279, 1.289, -5.396], [-3.818, 7.661, -4.542], [-1.295, 7.673, -4.527], [-1.27, 5.118, -4.506], [-3.829, 5.094, -4.493], [1.268, 5.113, -4.504], [-1.268, 2.568, -4.502], [-0.008, -0.004, -3.614], [0.011, 2.557, -3.625], [0.004, 5.108, -3.614], [-2.553, 2.559, -3.62], [-2.549, 5.108, -3.613], [-2.562, 7.667, -3.627], [0.0, 1.278, -2.71], [0.0, 3.832, -2.71], [0.0, 6.387, -2.71], [-2.555, 3.832, -2.71], [-2.555, 6.387, -2.71], [-2.555, 8.942, -2.71], [-1.278, 8.942, -1.807], [-3.832, 6.387, -1.807], [1.278, 3.832, -1.807], [-1.278, 1.278, -1.807], [-1.278, 3.832, -1.807], [-1.278, 6.387, -1.807], [-3.832, 5.11, -0.903], [-3.832, 7.665, -0.903], [1.278, 5.11, -0.903], [-1.278, 2.555, -0.903], [-1.278, 5.11, -0.903], [-1.278, 7.665, -0.903], [-2.555, 2.555, 0.0], [-2.555, 5.11, 0.0], [-2.555, 7.665, 0.0], [0.0, 0.0, 0.0], [0.0, 2.555, 0.0], [0.0, 5.11, 0.0], [-2.555, 3.832, 0.903], [-2.555, 6.387, 0.903], [-2.555, 8.942, 0.903], [0.0, 1.278, 0.903], [0.0, 3.832, 0.903], [0.0, 6.387, 0.903], [-1.278, 1.278, 1.807], [-1.278, 3.832, 1.807], [-1.278, 6.387, 1.807], [-3.832, 3.832, 1.807], [-3.832, 6.387, 1.807], [1.278, 3.832, 1.807], [-1.278, 2.555, 2.71], [-1.278, 5.11, 2.71], [-1.278, 7.665, 2.71], [-3.832, 5.11, 2.71], [-3.832, 7.665, 2.71], [1.278, 5.11, 2.71], [-0.001, 0.007, 3.603], [-0.0, 2.553, 3.602], [-0.001, 5.11, 3.6], [-2.558, 2.55, 3.605], [-2.553, 5.107, 3.607], [-2.552, 7.655, 3.609], [-0.006, 1.281, 4.51], [-0.0, 6.387, 4.515], [0.011, 3.83, 4.517], [-2.546, 6.374, 4.523], [-2.542, 8.943, 4.509], [-2.552, 3.833, 4.52], [1.305, 3.801, 5.391], [-1.275, 3.831, 5.393], [1.264, 6.399, 5.405], [-3.829, 6.373, 5.414], [-1.263, 6.382, 5.427], [-3.839, 3.847, 5.423], [-3.822, 7.644, 6.287], [1.28, 5.146, 6.315], [-3.842, 5.108, 6.33], [-1.256, 5.108, 6.337], [-1.291, 2.543, 6.345], [-1.274, 7.659, 6.35], [0.022, 4.827, 7.048], [-2.574, 2.846, 7.121], [2.547, 5.15, 7.187], [0.03, 2.557, 7.19], [-2.569, 7.57, 7.257], [-2.537, 5.104, 7.36], [0.139, 3.836, 8.064], [-2.547, 6.387, 8.139], [-2.547, 3.797, 8.143], [-2.981, 9.056, 8.874], [0.59, 1.252, 8.936], [-1.05, 3.452, 9.626], [-1.971, 6.789, 10.033], [-3.391, 4.22, 10.111], [0.93, 5.631, 10.396], [-4.382, 6.27, 11.474], [-3.09, 8.743, 11.61], [-1.253, 4.963, 11.639], [0.054, 7.536, 11.653], [-0.22, 3.037, 12.983], [-3.488, 4.36, 13.057], [-2.172, 6.866, 13.092], [1.055, 5.575, 13.08], [-4.427, 6.26, 14.509], [-3.128, 8.783, 14.538], [-1.187, 4.939, 14.523], [0.087, 7.516, 14.492], [-3.451, 4.342, 15.933], [-2.147, 6.856, 15.975], [-0.242, 3.042, 16.005], [1.025, 5.595, 15.984], [-4.349, 6.231, 17.461], [-3.111, 8.788, 17.454], [-1.213, 4.942, 17.483], [0.048, 7.547, 17.327]]}}, {"contact_face": "(001)", "contact_strains_percent": [0.1, 0.1], "area_angstrom2": 32.6, "formula": "B45N46Pt17Zn19", "electron_barrier_eV": 2.65, "hole_barrier_eV": 3.13, "interface_energy_J_per_m2": 4.95, "k_mesh": [6, 6, 1], "largest_force_eV_per_angstrom": 0.343, "relaxation_settled": true, "thickest_mixed_layer_angstrom": 0.0, "contact_atoms": 36, "contact_atoms_over_3.6_angstrom_from_the_semiconductors": 24, "structure_from_the_learned_potential": {"lattice_angstrom": [[2.555, 5.11, 0.0], [-5.11, 2.555, 0.0], [-0.588, -1.746, 33.051]], "species": ["Pt", "Pt", "Pt", "Pt", "Zn", "Zn", "Zn", "Pt", "N", "N", "N", "B", "B", "B", "B", "B", "N", "N", "N", "N", "N", "B", "B", "B", "B", "B", "N", "N", "N", "N", "N", "B", "B", "B", "B", "B", "N", "N", "N", "N", "N", "B", "B", "B", "B", "B", "N", "N", "N", "N", "N", "B", "B", "B", "B", "B", "N", "N", "N", "N", "N", "B", "B", "B", "B", "B", "N", "N", "N", "N", "N", "B", "B", "B", "B", "B", "N", "N", "N", "N", "N", "B", "B", "B", "B", "B", "N", "N", "N", "N", "N", "B", "B", "B", "B", "B", "N", "N", "N", "Zn", "Zn", "Zn", "Zn", "Pt", "Pt", "Pt", "Pt", "Zn", "Zn", "Zn", "Zn", "Pt", "Pt", "Pt", "Pt", "Zn", "Zn", "Zn", "Zn", "Pt", "Pt", "Pt", "Pt", "Zn", "Zn", "Zn", "Zn"], "cartesian_positions_angstrom": [[-3.876, 4.95, -11.489], [-0.091, 6.209, -11.369], [-2.57, 7.493, -11.399], [-1.272, 3.664, -11.037], [-0.894, 1.563, -9.594], [0.906, 3.981, -9.529], [-3.281, 3.531, -9.52], [-1.312, 5.488, -8.916], [1.148, 2.502, -8.133], [1.36, 5.327, -8.124], [-3.777, 2.324, -8.073], [0.126, 5.191, -7.304], [-2.677, 5.122, -7.305], [-5.106, 2.558, -7.276], [0.257, 2.554, -7.051], [-2.818, 2.508, -7.035], [-0.011, 3.859, -6.368], [-2.548, 3.817, -6.361], [-2.581, 6.382, -6.321], [0.007, 1.289, -6.274], [-2.534, 1.275, -6.279], [-1.272, 3.838, -5.44], [1.294, 3.851, -5.395], [-1.311, 6.37, -5.395], [-1.271, 1.289, -5.375], [-3.834, 3.839, -5.362], [-1.277, 2.568, -4.52], [-1.282, 5.104, -4.522], [1.287, 2.565, -4.506], [1.272, 5.118, -4.505], [-3.84, 2.552, -4.508], [-0.003, 5.105, -3.599], [-2.554, 2.559, -3.604], [-2.552, 5.11, -3.596], [-0.003, -0.001, -3.597], [-0.002, 2.56, -3.605], [0.0, 6.387, -2.71], [-2.555, 3.832, -2.71], [-2.555, 6.387, -2.71], [0.0, 1.278, -2.71], [0.0, 3.832, -2.71], [1.278, 3.832, -1.807], [-1.278, 1.278, -1.807], [-1.278, 3.832, -1.807], [-1.278, 6.387, -1.807], [-3.832, 3.832, -1.807], [1.278, 5.11, -0.903], [-1.278, 2.555, -0.903], [-1.278, 5.11, -0.903], [-3.832, 2.555, -0.903], [-3.832, 5.11, -0.903], [-2.555, 5.11, 0.0], [0.0, 0.0, 0.0], [0.0, 2.555, 0.0], [0.0, 5.11, 0.0], [-2.555, 2.555, 0.0], [-2.555, 6.387, 0.903], [0.0, 1.278, 0.903], [0.0, 3.832, 0.903], [0.0, 6.387, 0.903], [-2.555, 3.832, 0.903], [-1.278, 3.832, 1.807], [-1.278, 6.387, 1.807], [-3.832, 3.832, 1.807], [1.278, 3.832, 1.807], [-1.278, 1.278, 1.807], [-1.278, 5.11, 2.71], [-3.832, 2.555, 2.71], [-3.832, 5.11, 2.71], [1.278, 5.11, 2.71], [-1.278, 2.555, 2.71], [0.002, 2.554, 3.596], [0.003, 5.117, 3.599], [-2.556, 2.566, 3.611], [-2.555, 5.102, 3.608], [-0.002, -0.005, 3.599], [0.008, 1.274, 4.506], [-0.008, 3.834, 4.505], [-2.546, 1.29, 4.512], [-2.564, 6.377, 4.513], [-2.555, 3.836, 4.536], [1.254, 3.817, 5.377], [-1.254, 1.295, 5.379], [-1.276, 6.384, 5.388], [-3.836, 3.821, 5.423], [-1.272, 3.845, 5.423], [1.282, 5.111, 6.296], [1.251, 2.563, 6.333], [-1.246, 2.549, 6.334], [-1.262, 5.114, 6.34], [-3.847, 2.549, 6.332], [0.012, 5.39, 7.083], [-2.559, 7.381, 7.081], [0.002, 2.557, 7.142], [-2.601, 5.101, 7.365], [-2.507, 2.568, 7.362], [-2.554, 3.833, 8.088], [-2.667, 6.466, 8.14], [0.125, 6.311, 8.138], [0.009, 2.576, 9.329], [1.287, 5.129, 9.482], [-1.273, 6.398, 9.61], [-2.554, 3.844, 9.922], [-0.561, 4.475, 11.334], [-4.533, 3.205, 11.339], [-1.873, 1.892, 11.39], [-3.22, 5.792, 11.396], [-2.545, 3.84, 13.051], [0.004, 2.564, 13.112], [-1.266, 6.396, 13.066], [1.281, 5.122, 13.153], [-1.915, 1.932, 14.832], [-4.448, 3.201, 14.815], [-0.644, 4.479, 14.823], [-3.175, 5.748, 14.815], [-2.555, 3.846, 16.565], [0.02, 2.56, 16.546], [-1.277, 6.4, 16.555], [1.293, 5.111, 16.537], [-1.9, 1.92, 18.253], [-4.469, 3.198, 18.293], [-0.626, 4.479, 18.264], [-3.183, 5.76, 18.28], [-2.527, 3.799, 19.996], [-0.027, 2.588, 20.009], [-1.208, 6.382, 20.008], [1.245, 5.138, 20.021]]}, "structure_relaxed_in_r2scan": {"lattice_angstrom": [[2.555, 5.11, 0.0], [-5.11, 2.555, 0.0], [-0.594, -1.754, 32.883]], "species": ["Pt", "Pt", "Pt", "Pt", "Zn", "Zn", "Zn", "Pt", "N", "N", "N", "B", "B", "B", "B", "B", "N", "N", "N", "N", "N", "B", "B", "B", "B", "B", "N", "N", "N", "N", "N", "B", "B", "B", "B", "B", "N", "N", "N", "N", "N", "B", "B", "B", "B", "B", "N", "N", "N", "N", "N", "B", "B", "B", "B", "B", "N", "N", "N", "N", "N", "B", "B", "B", "B", "B", "N", "N", "N", "N", "N", "B", "B", "B", "B", "B", "N", "N", "N", "N", "N", "B", "B", "B", "B", "B", "N", "N", "N", "N", "N", "B", "B", "B", "B", "B", "N", "N", "N", "Zn", "Zn", "Zn", "Zn", "Pt", "Pt", "Pt", "Pt", "Zn", "Zn", "Zn", "Zn", "Pt", "Pt", "Pt", "Pt", "Zn", "Zn", "Zn", "Zn", "Pt", "Pt", "Pt", "Pt", "Zn", "Zn", "Zn", "Zn"], "cartesian_positions_angstrom": [[-3.867, 4.962, -11.502], [-0.098, 6.237, -11.364], [-2.574, 7.496, -11.381], [-1.255, 3.681, -10.985], [-0.885, 1.584, -9.605], [0.931, 3.987, -9.539], [-3.297, 3.496, -9.562], [-1.306, 5.49, -8.918], [1.148, 2.52, -8.134], [1.366, 5.343, -8.123], [-3.771, 2.327, -8.069], [0.107, 5.2, -7.337], [-2.665, 5.121, -7.332], [-5.1, 2.558, -7.29], [0.252, 2.55, -7.073], [-2.812, 2.502, -7.045], [-0.011, 3.854, -6.377], [-2.554, 3.813, -6.366], [-2.576, 6.38, -6.33], [0.024, 1.286, -6.29], [-2.532, 1.275, -6.29], [-1.275, 3.834, -5.46], [1.294, 3.846, -5.428], [-1.307, 6.367, -5.422], [-1.261, 1.284, -5.409], [-3.833, 3.839, -5.386], [-1.272, 2.562, -4.516], [-1.279, 5.105, -4.529], [1.283, 2.562, -4.502], [1.28, 5.114, -4.509], [-3.833, 2.552, -4.516], [-0.002, 5.107, -3.618], [-2.556, 2.556, -3.616], [-2.547, 5.109, -3.615], [0.005, -0.002, -3.611], [-0.0, 2.56, -3.61], [0.0, 6.387, -2.71], [-2.555, 3.832, -2.71], [-2.555, 6.387, -2.71], [0.0, 1.278, -2.71], [0.0, 3.832, -2.71], [1.278, 3.832, -1.807], [-1.278, 1.278, -1.807], [-1.278, 3.832, -1.807], [-1.278, 6.387, -1.807], [-3.832, 3.832, -1.807], [1.278, 5.11, -0.903], [-1.278, 2.555, -0.903], [-1.278, 5.11, -0.903], [-3.832, 2.555, -0.903], [-3.832, 5.11, -0.903], [-2.555, 5.11, 0.0], [0.0, 0.0, 0.0], [0.0, 2.555, 0.0], [0.0, 5.11, 0.0], [-2.555, 2.555, 0.0], [-2.555, 6.387, 0.903], [0.0, 1.278, 0.903], [0.0, 3.832, 0.903], [0.0, 6.387, 0.903], [-2.555, 3.832, 0.903], [-1.278, 3.832, 1.807], [-1.278, 6.387, 1.807], [-3.832, 3.832, 1.807], [1.278, 3.832, 1.807], [-1.278, 1.278, 1.807], [-1.278, 5.11, 2.71], [-3.832, 2.555, 2.71], [-3.832, 5.11, 2.71], [1.278, 5.11, 2.71], [-1.278, 2.555, 2.71], [0.0, 2.556, 3.604], [-0.0, 5.12, 3.611], [-2.555, 2.563, 3.617], [-2.555, 5.098, 3.619], [0.0, -0.004, 3.611], [0.005, 1.277, 4.503], [-0.005, 3.836, 4.499], [-2.552, 1.294, 4.515], [-2.563, 6.372, 4.506], [-2.556, 3.829, 4.539], [1.256, 3.811, 5.39], [-1.256, 1.301, 5.394], [-1.282, 6.388, 5.402], [-3.843, 3.823, 5.441], [-1.267, 3.848, 5.438], [1.278, 5.109, 6.291], [1.245, 2.558, 6.331], [-1.246, 2.559, 6.33], [-1.263, 5.126, 6.329], [-3.845, 2.541, 6.326], [0.007, 5.38, 7.086], [-2.56, 7.395, 7.082], [-0.0, 2.559, 7.191], [-2.603, 5.1, 7.358], [-2.507, 2.566, 7.36], [-2.554, 3.834, 8.091], [-2.683, 6.472, 8.126], [0.128, 6.305, 8.129], [0.004, 2.566, 9.367], [1.278, 5.099, 9.531], [-1.281, 6.381, 9.62], [-2.551, 3.842, 9.938], [-0.56, 4.47, 11.316], [-4.544, 3.206, 11.314], [-1.881, 1.883, 11.364], [-3.22, 5.785, 11.396], [-2.548, 3.833, 12.994], [0.001, 2.562, 13.057], [-1.273, 6.393, 13.01], [1.281, 5.112, 13.105], [-1.917, 1.926, 14.75], [-4.453, 3.201, 14.733], [-0.649, 4.477, 14.74], [-3.184, 5.742, 14.748], [-2.559, 3.84, 16.481], [0.014, 2.558, 16.466], [-1.285, 6.4, 16.465], [1.294, 5.105, 16.459], [-1.903, 1.91, 18.168], [-4.469, 3.2, 18.173], [-0.634, 4.482, 18.145], [-3.191, 5.758, 18.174], [-2.521, 3.791, 19.866], [-0.042, 2.595, 19.879], [-1.212, 6.387, 19.872], [1.238, 5.136, 19.902]]}}], "notes_on_the_results": {"notes": ["the search could add or remove atoms at the chemical potentials given, as if from a reservoir, and the interface energy includes what that gained; had the two crystals been their only source, with pure elements left over, the same cells would give 5.37 J/m², or less if those elements reacted in turn"]}, "run_times": ["structure search with the learned potential PET-MAD, 2 runs (127 to 139 atoms): 824 to 1,158 s each on 16 vCPUs (AMD EPYC).", "r²SCAN relaxation in our DFT code, 2 runs (127 to 139 atoms): 149 to 205 s each on 16 vCPUs (AMD EPYC, Intel Xeon).", "r²SCAN single point in our DFT code (139 atoms): 370 s on 16 vCPUs (AMD EPYC).", "r²SCAN single point in our DFT code (127 atoms): 101 s on 16 vCPUs (AMD EPYC)."]}